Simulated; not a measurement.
{"formula": "YScIn2", "space_group": "Fm-3m", "property": "optical response and colour of a metal", "method": {"name": "r²SCAN", "program": "dft", "known_error": "In our tests on 21 metals, its reflectance near 633 nm missed the measured one by 4 percentage points in the median, but by 19 to 28 in copper, TiN and AuAl₂, and in an earlier test by 38 in VN."}, "notes": ["The spectrum is that of independent particles, without local fields or spin–orbit coupling. The free electrons' damping isn't calculated, but taken as 0.1 eV. The transitions between bands are smeared by 0.1 eV, and their lifetimes, which would smooth peaks and dips, are left out.", "A reflectance is a flat surface's at normal incidence, and the colour is that of its mirror reflection in daylight. They and ε are means over polarisations. The film is free-standing and has that mean ε, and the sunlight is AM1.5G. The sphere is far smaller than the wavelength, and a value for a range is a mean over photon energy. The dip is the lowest clear local minimum from 390 to 750 nm, and its place is only rough.", "These are the figures of the magnetic order that is given, and can change much with that order. The plasma energy and colour can be far off if the moments are false. Its magnetic order, with its orbitals, has less symmetry than the structure, and so adds to any difference between polarisations. Domains, or warmth, would average that part out.", "The lowest plasmon is taken as the first energy at which ε₁ rises through zero with an ε₂ under 2, or under 5 if that zero is sharp. The strongest peak of energy loss can lie far higher. Over 8 eV ε₁ often grazes zero, so the plasmon can be many eV wide, and another zero could have counted. Its energy hasn't been tested against measurement."], "caution": "The crystal's structure or ground state is in some doubt; see the notes after the results.", "structure": {"cell": {"a": 7.308}, "sites": [["Y", "4a", 0, 0, 0], ["Sc", "4b", 0.5, 0.5, 0.5], ["In", "8c", 0.25, 0.25, 0.25]], "relaxed_in": "r²SCAN", "starting_structure": "a calculated one from the Alexandria database"}, "values": {"unscreened_plasma_energy_of_free_electrons_eV": 3.25, "lowest_plasmon_eV": 12.64, "interband_onset_eV": null, "reflectance_percent": {"450 nm": 59, "550 nm": 57, "633 nm": 57, "650 nm": 57}, "permittivity_at_633_nm": {"ε1": -1.4, "ε2": 24}, "dip_in_reflectance": {"wavelength_nm": 520, "reflectance_percent": 56}, "interband_ε2": {"0.5 eV": 26, "0.75 eV": 24, "1 eV": 40, "1.25 eV": 41, "1.5 eV": 31, "2 eV": 23, "3 eV": 13, "5 eV": 7.8}, "plasmonic_quality_−ε1/ε2_at_633_nm": 0.06, "colour_CIELAB": {"L*": 80, "a*": 1, "b*": -2, "C*": 2}, "sunlight_absorbed_by_an_opaque_piece_percent": 41, "daylight_through_a_10_nm_film_percent": 20, "width_of_hyperbolic_range_eV": null, "absorption_of_a_small_sphere_in_water_um2_per_um3": {"400 to 700 nm": 14, "700 to 1350 nm": 4.2}, "mean_interband_ε2_from_800_to_2500_nm": 33}, "ground_state": {"method": "r²SCAN", "program": "dft", "energy_above_hull_meV_per_atom": 48, "magnetic_order": "antiferromagnetic", "kind_of_order_is_decided_in_this_method": false}, "notes_on_the_results": {"notes": ["The free electrons' plasma energy is 3.25 eV (3.3 at 3° from a, 3.3 at 3° from b and 3.1 along c). The mean ε₁ first rises through zero at 0.59 eV, but with an ε₂ of 27 that is too damped to count as a plasmon. The lowest zero that is sharp, or has little loss, is the plasmon at 12.64 eV.", "Up to 8 eV, the mean ε₂ of the transitions between bands has local peaks of 43 at 1.1 eV and 9.7 at 4.7 eV. It is already over 1 at 0.3 eV, the lowest energy that is looked at, so no onset is given. A clear window, in which it stays under 1 just above the plasmon, is looked for only where the plasmon lies under 5 eV.", "The absorption of a small sphere of it in water has no strong, clear peak between 0.5 and 5 eV, but rises to 68 μm² per μm³ by 5 eV. The sphere's plasmon needs ε₁ near −3.5 and a small ε₂.", "From 1.30 eV to 1.41 eV, ε₁ is negative for one polarisation and positive for another. But to count as hyperbolic it has to be larger in size than ε₂ in both, and no such range is 0.05 eV wide. Within that stretch it comes nearest at 1.35 eV, where ε is −1.8 + 37i along c and 1.8 + 37i along a.", "The order of its spins splits polarisations that the structure makes alike, so its contrast between polarisations and any hyperbolic range may owe something to that order, and aren't given as values.", "The remaining notes are on the crystal's structure and ground state.", "Another structure of this formula, one from Alexandria in space group Pmmm, lies 32 meV per atom below the crystal.", "The magnetic order is undecided, since the lowest states are too close to rank with confidence. Only some starts reach its moments, and DFT often gives such a metal moments that the real one lacks, so this one's may not be real."]}, "run_times": {"this_property": ["r²SCAN single point with independent-particle optics (8 atoms, 1,372 k-points, 126 bands, k·p interpolation between the k-points, spin-polarised): 2.0 min on 16 vCPUs (AMD EPYC)."]}}